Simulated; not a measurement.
{"formula": "NaPb2NpTe4", "space_group": "P2/m", "property": "refractive index and optical absorption", "method": {"name": "r²SCAN+rVV10 by independent particles, moved to HSE06's gap, without excitons, local fields, phonons or spin–orbit coupling", "program": "dft", "known_error": "In our test on PbTe, whose gap spin–orbit coupling nearly closes, this method falsely made it a solar cell of 28% efficiency."}, "notes": ["In a magnet one shift for all transitions is crude, and those within an ion's own shell, which colour many such crystals, are missing. With Pb and Np, spin–orbit coupling could lower the edge by anything from almost nothing to about 1.2 eV, and no value from this spectrum is corrected for that. If p, d or f levels of Pb, Np and Te form a band edge, spin–orbit coupling mixes them, which can brighten a weak or forbidden transition, though not one that parity forbids, and can shrink the spread between polarisations. r²SCAN+rVV10 misplaces the f levels of Np, so the transitions from or to them are unreliable.", "Spin–orbit coupling, which is left out, splits a partly filled f shell, and may change the gap and this spectrum markedly.", "The onsets share the error of HSE06's gap. We have no test on such magnets, and in our tests on four magnetic dioxides of actinides HSE06 missed the measured gap by 0.3 eV on average.", "The remaining notes are on the crystal's structure and ground state.", "A partly filled 5f shell has several states in r²SCAN, and a calculation can end in one that is up to 0.1 eV per atom above the lowest, with another gap and another ranking of the magnetic orders.", "The ground state's moments on neptunium are the spins alone, without the orbital moments that spin–orbit coupling brings. The real moments on neptunium, and their order, may be quite different, or they may vanish.", "The ground state's two gaps alone don't show whether spin–orbit coupling has inverted the bands.", "With moments on an open 5f shell, the gap in r²SCAN+rVV10 was typically one to two thirds of HSE06's in our tests, both without spin–orbit coupling, which may narrow them.", "With spin–orbit coupling a gap in r²SCAN+rVV10 is usually too narrow, unless the bands are inverted, so it needn't be nearer the real one than the gap without.", "r²SCAN+rVV10 can choose the wrong magnetic order, or give one to a crystal that really has none."], "caution": "Some of these results are doubtful; see the notes after them.", "values": {"refractive_index_at_long_wavelengths": 3.31, "electronic_permittivity": 11.0, "refractive_index_at_589_nm": 4.36, "refractive_index_at_589_nm_by_polarisation": {"at 54° from c": 4.08, "at 35° from a": 4.43, "along b": 4.58}, "birefringence_at_long_wavelengths": 0.183, "birefringence_at_589_nm": 0.494, "abbe_number": null, "onset_of_direct_absorption_at_1_per_μm_eV": 1.86, "onset_above_band_gap_eV": 0.19, "onset_of_direct_absorption_at_10_per_μm_eV": 2.14, "direct_absorption_at_589_nm_per_μm": 7.5, "efficiency_of_an_ideal_solar_cell_0.5_μm_thick_by_direct_absorption_percent": 23.6}, "structure": {"cell": {"a": 7.822, "b": 4.551, "c": 7.935, "beta": 108.93}, "sites": [["Na", "1a", 0, 0, 0], ["Pb", "1f", 0, 0.5, 0.5], ["Pb", "1g", 0.5, 0, 0.5], ["Np", "1e", 0.5, 0.5, 0], ["Te", "2m", 0.2556, 0, 0.7586], ["Te", "2n", 0.2531, 0.5, 0.2432]], "relaxed_in": "r²SCAN+rVV10", "starting_structure": "a calculated one from the Alexandria database"}, "ground_state": {"method": "r²SCAN+rVV10", "program": "dft", "energy_above_hull_meV_per_atom": 34, "magnetic_order": "antiferromagnetic"}, "notes_on_the_results": {"notes": ["Spin–orbit coupling takes much of r²SCAN+rVV10's gap, so this spectrum, which lacks it, may be far from the real one.", "Every transition is moved up by 0.24 eV, which makes the least direct gap 1.67 eV, as in HSE06. That is also its band gap.", "The transition across r²SCAN+rVV10's least direct gap is weak: its Kane energy 2|p|²/m is 0.03 eV, as a mean over polarisations. The first transition at that point whose mean Kane energy is 1 eV or more lies 0.36 eV higher.", "Some polarisation reaches 1 per μm at 1.82 eV, and at 1.94 eV all of them do, a spread of 0.11 eV. The first polarisation lies at 26° from a and the last at 44° from c, 89° apart.", "Up to 9 eV, the mean ε₂, smoothed by 0.1 eV, has a peak of 23 at 3.8 eV.", "Light of 589 nm lies above the direct gap, so the index there is the real part of a complex one, which we haven't tested and which can change fast with the wavelength. The mean index rises by 0.3593 from 656 to 486 nm, for an Abbe number of 9.4, which doesn't count, since the crystal absorbs at or near those wavelengths.", "Sunlight (AM1.5G) offers 23.5 mA/cm² above the band gap of 1.67 eV, of which a film 500 nm thick on a mirror, with no reflection at its front, absorbs 18.8. With only the radiative loss of a perfect absorber with that gap, a film's efficiency would be 23.6%."]}, "run_times": {"this_property": ["HSE06 single point with band energies (16 atoms, 18 k-points, bands at 7 k-points, spin-polarised): 59 min on 16 vCPUs (Intel Xeon).", "HSE06 single point with band energies (16 atoms, 18 k-points, bands at 7 k-points, spin-polarised): 6.3 min on 32 vCPUs (Intel Xeon).", "PBEsol+U single point, 2 runs (16 atoms, 6 k-points, spin-polarised): 27 s to 5.0 min each on 4 vCPUs (Intel Xeon).", "PBEsol+U search for the lowest filling of the orbitals (16 atoms, 6 k-points, spin-polarised, light settings): 8.4 min on 4 vCPUs (Intel Xeon).", "r²SCAN+rVV10 single point with independent-particle optics, 2 runs (16 atoms, 64 k-points, spin-polarised): 5.7 min (1 k-point for the optics, 51 empty bands) and 74 min (116 empty bands, k·p interpolation between the k-points) on 16 vCPUs (Intel Xeon).", "Together these used 41 vCPU-hours."]}}